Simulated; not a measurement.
{"formula": "In5Sn2", "space_group": "C2/m", "property": "optical response and colour of a metal", "method": {"name": "r²SCAN", "program": "dft", "known_error": "In our tests on 21 metals, its reflectance near 633 nm missed the measured one by 4 percentage points in the median, but by 19 to 28 in copper, TiN and AuAl₂, and in an earlier test by 38 in VN."}, "notes": ["The spectrum is that of independent particles, without local fields or spin–orbit coupling. The free electrons' damping isn't calculated, but taken as 0.1 eV. The transitions between bands are smeared by 0.1 eV, and their lifetimes, which would smooth peaks and dips, are left out.", "A reflectance is a flat surface's at normal incidence, and the colour is that of its mirror reflection in daylight. They and ε are means over polarisations. The film is free-standing and has that mean ε, and the sunlight is AM1.5G. The sphere is far smaller than the wavelength, and a value for a range is a mean over photon energy.", "The lowest plasmon is taken as the first energy at which ε₁ rises through zero with an ε₂ under 2, or under 5 if that zero is sharp. The strongest peak of energy loss can lie far higher. Over 8 eV ε₁ often grazes zero, so the plasmon can be many eV wide, and another zero could have counted. Its energy hasn't been tested against measurement.", "The remaining notes are on the crystal's structure and ground state.", "r²SCAN puts grey tin, the reference for Sn, about 0.1 eV per atom too far below white tin, the metal (against the real difference in Mehl et al., arXiv:2010.07168). So a metal's formation energy can be about 0.1 eV too high for each Sn atom, as our fit to measured intermetallics also finds, with a wide scatter. That changes its energy above the hull only where elemental Sn is a competing phase."], "structure": {"cell": {"a": 10.038, "b": 4.446, "c": 8.703, "beta": 103.81}, "sites": [["In", "2a", 0, 0, 0], ["In", "4i", 0.1459, 0, 0.4187], ["In", "4i", 0.2848, 0, 0.8628], ["Sn", "4i", 0.4307, 0, 0.2993]], "relaxed_in": "r²SCAN", "starting_structure": "a calculated one from the Alexandria database"}, "values": {"unscreened_plasma_energy_of_free_electrons_eV": 8.61, "least_unscreened_plasma_energy_over_polarisations_eV": 8.32, "polarisation_of_plasmon_and_onset": "none, as they are those of the mean ε", "lowest_plasmon_eV": 11.66, "interband_onset_eV": null, "reflectance_percent": {"450 nm": 86, "550 nm": 85, "633 nm": 83, "650 nm": 83}, "permittivity_at_633_nm": {"ε1": -37, "ε2": 27}, "interband_ε2": {"0.5 eV": 148, "0.75 eV": 65, "1 eV": 45, "1.25 eV": 38, "1.5 eV": 32, "2 eV": 25, "3 eV": 6.6, "5 eV": 1.3}, "plasmonic_quality_−ε1/ε2_at_633_nm": 1.4, "colour_CIELAB": {"L*": 94, "a*": -1, "b*": -1, "C*": 1}, "sunlight_absorbed_by_an_opaque_piece_percent": 14, "daylight_through_a_10_nm_film_percent": 12, "width_of_hyperbolic_range_eV": 0.0, "absorption_of_a_small_sphere_in_water_um2_per_um3": {"400 to 700 nm": 4.8, "700 to 1350 nm": 1.6}, "mean_interband_ε2_from_800_to_2500_nm": 56}, "ground_state": {"method": "r²SCAN", "program": "dft", "energy_above_hull_meV_per_atom": 77, "magnetic_order": "none"}, "notes_on_the_results": {"notes": ["The free electrons' plasma energy is 8.61 eV (9.0 at 6° from a, 8.5 along b and 8.3 nearly perpendicular to the ab plane). With the transitions between bands, the lowest plasmon lies at 11.66 eV, where the mean ε₁ rises through zero and ε₂, with the free electrons' part, is 0.14.", "The mean ε₂ of the transitions between bands is already over 1 at 0.3 eV, the lowest energy that is looked at, so no onset is given. A clear window, in which it stays under 1 just above the plasmon, is looked for only where the plasmon lies under 5 eV.", "At 633 nm, depending on the polarisation, the reflectance runs from 80 to 86%, a contrast of 7 points by the unrounded values.", "The absorption of a small sphere of it in water has no strong, clear peak between 0.5 and 5 eV, but rises to 70 μm² per μm³ by 5 eV. The sphere's plasmon needs ε₁ near −3.5 and a small ε₂."]}, "run_times": {"this_property": ["r²SCAN single point with independent-particle optics (7 atoms, 384 k-points, 192-point k-mesh for the optics, 101 bands, k·p interpolation between the k-points): 1.9 min on 4 vCPUs (AMD EPYC)."]}}